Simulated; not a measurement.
{"formula": "BaSe", "space_group": "Fm-3m", "property": "point defect", "of": {"defect": "La on Ba's site"}, "method": {"name": "HSE06 supercell at one k-point, with the atoms held where r²SCAN+rVV10 left them after a search in PBEsol, and corrected for its size", "program": "VASP 6.6.1, with our DFT code for the band gap and the permittivities, and pydefect 0.10.1 for the correction", "known_error": "Twenty donors' levels were 0.13 eV from measured ones on average, but the eight deeper than 0.1 eV were 0.3 off and the worst 1.2."}, "notes": ["Charges from +1 to −1 were calculated, in a supercell of 54 atoms whose images lie 14.0 Å apart. There, at one mean-value k-point, away from Γ, VASP relaxed nine defect structures with PBEsol, and then, with r²SCAN+rVV10, the best at each charge that the defect held. A relaxation stops, often at its first step in the second functional, once it is predicted to gain under 4 meV more in the first or 8 meV in the second, and that gain is counted. One that runs out of steps may have up to 50 meV left. The size correction (after Kumagai and Oba) uses a static permittivity of 11.9.", "Only the nearest neighbours are listed, so longer bonds may be left out.", "The remaining notes are on the crystal's structure and ground state.", "The gap in r²SCAN+rVV10 is typically 20 to 30% too narrow, by our tests."], "caution": "Some of these results are doubtful; see the notes after them.", "structure": {"cell": {"a": 6.609}, "sites": [["Ba", "4a", 0, 0, 0], ["Se", "4b", 0.5, 0.5, 0.5]], "relaxed_in": "r²SCAN+rVV10", "starting_structure": "a measured one from the Crystallography Open Database"}, "values": {"host_band_gap_eV": 2.81, "stable_charges": [1, 0], "transition_levels": [{"charges": "+1/0", "above_valence_band_eV": 2.77, "below_conduction_band_eV": 0.04, "kind": "shallow donor"}]}, "ground_state": {"method": "r²SCAN+rVV10", "program": "our DFT code", "energy_above_hull_meV_per_atom": 0, "magnetic_order": "none"}, "notes_on_the_results": {"notes": ["VASP then ran HSE06 on two of the defect's structures and on the perfect cell, with the atoms held. Those are the states that were stable in r²SCAN or might become so, with any other spin that lay lowest in PBEsol but that neither of the two could hold, and the hybrid hasn't tested any other charge. The valence-band top is the perfect cell's highest level, moved by r²SCAN's step from its k-point to the true top, and the gap of 2.8 eV is HSE06's by our DFT code.", "As the Fermi level rises through the gap, the defect's charge goes from +1 to 0. (+1/0) is shallow: no deeper state of its electron was found, and a hydrogen-like model with a calculated band mass of 0.4 free-electron masses binds it by roughly 0.038 eV. No negative state was found to be stable in the gap.", "Counting from the valence-band top, the study from r²SCAN+rVV10's energies, in the same gap, has (+1/0) shallow, about 0.038 eV from the conduction-band bottom by a hydrogen-like model.", "At a charge of +1, it has 6 Se at 3.08 Å, where Ba had 6 Se at 3.30 Å.", "In HSE06 some of the charge is in a band at a charge of 0, so that state is left out.", "Where La has a partly filled d or f shell, its levels are less sure, since its structures and spins come from semilocal functionals, and a hybrid too can misplace such a shell. At a charge of −1 the extra electrons spread widely from each of the search's usual starting structures that settled in PBEsol, whose conduction band lies too low. So three distorted starting structures were relaxed again at a k-point where that band lies 0.25 eV higher. None gave a settled structure with those electrons localised in the gap. A DX centre isn't ruled out.", "These further numbers aren't settled. A state at a charge of 0 isn't counted, since some of the charge is in a band. If it is counted, then by HSE06's own states, at +1 and 0, (+1/0) lies 0.02 eV inside the conduction band. The energy of so spread an electron depends on the cell. At its one k-point, the perfect crystal's lowest empty level lies 0.29 eV above the conduction-band bottom, and the electron gains up to 0.07 eV by exchange with itself.", "A shallow level's depth isn't the hybrid's own, since the model takes its mass and permittivity from the study in r²SCAN. HSE06 often makes so wide a gap too narrow, by a few tenths of an eV or, in the widest, by over 2 eV, so levels may lie further from one edge or both than is given, and one just inside the true gap may be missed."]}, "run_times": {"this_property": ["Our DFT code, r²SCAN single point, 2 runs (2 atoms): 5 s (5×5×5 k-mesh) and 5 s (8×8×8 k-mesh) on 4 vCPUs (AMD EPYC).", "Our DFT code, r²SCAN single point with band energies, 4 runs (2 atoms): from 4 s (5×5×5 k-mesh, bands at 11 k-points) to 6 s (5×5×5 k-mesh, bands at 47 k-points) on 4 vCPUs (AMD EPYC), summing to 20 s.", "Our DFT code, HSE06 single point with band energies (2 atoms, 5×5×5 k-mesh, bands at 2 k-points): 10 s on 16 vCPUs (AMD EPYC).", "Our DFT code, r²SCAN DFPT Γ-point phonons, permittivity and Born charges with their ground state (2 atoms, 6×6×6 k-mesh, further k-points of its own for the field's response): 13 s on 4 vCPUs (AMD EPYC).", "pydefect, finite-size charge corrections, 10 runs: 2 to 3 s each on 4 vCPUs (AMD EPYC), summing to 22 s.", "Its runs, timed or not, include those on the perfect crystal, and the semilocal search for the defect's structures."]}}